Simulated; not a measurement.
{"formula": "MgNH", "space_group": "P6/m", "property": "surface energy and band edges", "of": {"face": "(1 0 -1 0)", "termination": "H, with MgN at 0.16 Å beneath it as cut"}, "method": {"name": "r²SCAN on a slab, with HSE06 for the band edges that are marked so", "program": "dft", "known_error": "In our tests on ten faces, ionisation energies were on average 0.4 eV off in HSE06 and 0.8 in r²SCAN, and up to 1.1 and 1.7 too low (MgO), and seven faces' affinities 0.3 and 0.4 eV off on average, and up to 0.9 and 1.2; the surface energy is untested."}, "notes": ["The band edges are the crystal's own, and leave out the face's states in the gap.", "The cut breaks 9.4 Mg–N (2.15 Å) bonds per nm², for the two new faces together.", "The slab is bare and stoichiometric. A learned potential (PET-OMat) chose its cut and starting positions, from which r²SCAN relaxed it, with its middle held. A reconstruction may have been missed.", "The remaining notes are on the crystal's structure and ground state.", "A real form can lie above another if it is made at high pressure or temperature. DFT can also misrank two forms, as r²SCAN puts rutile above anatase, and hcp Co above bcc.", "The gap in r²SCAN is typically 20 to 30% too narrow, by our tests."], "caution": "The crystal's structure or ground state is in some doubt; see the notes after the results.", "structure": {"cell": {"a": 11.551, "c": 3.683}, "sites": [["Mg", "6j", 0.0709, 0.4269, 0], ["Mg", "6k", 0.1342, 0.7181, 0.5], ["N", "6j", 0.1376, 0.632, 0], ["N", "6k", 0.0756, 0.3459, 0.5], ["H", "6j", 0.2377, 0.6649, 0], ["H", "6k", 0.0571, 0.2493, 0.5]], "relaxed_in": "r²SCAN", "starting_structure": "a measured one from the Crystallography Open Database", "slab": {"atoms": 108, "thickness_A": 30.0, "surface_cell": {"a": 3.68, "b": 11.55, "gamma": 90.0}}}, "values": {"surface_energy_J_per_m2": 0.55, "ionisation_energy_eV": 4.6, "electron_affinity_eV": 1.85, "ionisation_energy_hse06_eV": 5.15, "electron_affinity_hse06_eV": 1.64, "gap_at_face_eV": 2.55, "filled_surface_states_above_valence_top_eV": 0.2, "tensile_surface_stress_averaged_over_directions_N_per_m": 0.2, "outer_atoms_move_out_from_slab_middle_A": {"H": 0.34}}, "ground_state": {"method": "r²SCAN", "program": "dft", "energy_above_hull_meV_per_atom": 6, "magnetic_order": "none"}, "notes_on_the_results": {"notes": ["The remaining notes are on the crystal's structure and ground state.", "The crystal lies 6 meV per atom above another structure of this formula, one from our own calculations in space group Pnma."]}, "run_times": {"this_property": ["The learned potential PET-OMat, first guess at the structure, which DFT may not use (36 atoms): 18 s on 4 vCPUs (AMD EPYC).", "The learned potential PET-OMat, screening and relaxations of candidate slabs, 4 runs: from 2.1 min (at most 128 atoms, 1 face) to 15 min (at most 200 atoms, 3 faces) on 16 vCPUs (AMD EPYC), summing to 32 min.", "r²SCAN relaxation in a fixed cell, 7 runs (cell with vacuum): from 18 s (72 atoms, 10 k-points, 4 steps) to 12 min (180 atoms, 20 k-points, 8 steps) on 16 vCPUs, summing to 17 min.", "r²SCAN single point, 11 runs: from 12 s (72 atoms, 6 k-points, cell with vacuum) to 5.2 min (180 atoms, 30 k-points, cell with vacuum) on 16 vCPUs, summing to 18 min.", "r²SCAN single point, 3 runs (36 atoms): from 11 s (42 k-points) to 14 s (30 k-points) on 4 vCPUs (AMD EPYC), summing to 38 s.", "r²SCAN single point with band energies, 3 runs (cell with vacuum): from 56 s (108 atoms, 12 k-points, bands at 21 k-points) to 11 min (180 atoms, 30 k-points, bands at 15 k-points) on 16 vCPUs, summing to 14 min.", "r²SCAN single point with band energies (36 atoms, 24 k-points, bands at 1 k-point): 10 s on 4 vCPUs (AMD EPYC).", "HSE06 single point with band energies (36 atoms, 24 k-points, bands at 4 k-points): 38 s on 16 vCPUs (AMD EPYC).", "HSE06 single point, 2 runs (72 atoms, cell with vacuum): 58 s (4 k-points) and 74 s (8 k-points) on 16 vCPUs (AMD EPYC).", "Together these used 22 vCPU-hours.", "These runs were for 3 cuts of its faces together."]}}